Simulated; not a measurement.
{"material": "amorphous Si₆₇N₃₃ at 2.723 g/cm³", "nominal_atomic_percent": {"N": 33.0, "Si": 67.0}, "how_its_cells_were_made": "Learned potentials (NEPs) cooled 6 melts of about 100 atoms (starting temperature 3100 to 3300 K) at 5.4 to 86 K/ps, at the stated density. Of several coolings of each, the amorphous one of lowest energy was annealed by the learned potential PET-MAD. The amorphous ones were 6 from NEP89. VASP, in r²SCAN+rVV10 without spin, then relaxed each glass's atoms at 0 K. Springs hindered gas molecules from forming while it was hot. The density is an input. So fast a quench leaves far more dangling bonds than a real film has, and the composition may really crystallise or unmix.", "cell": "Number 5 of 6. One cell's values scatter about the glass's.", "atoms_in_the_cell": {"N": 32, "Si": 65}, "structure": {"method": "A learned potential's quench, last relaxed in r²SCAN+rVV10 by our DFT code.", "cubic_cell_side_angstrom": 11.151, "positions_angstrom": {"N": [[2.63, 6.97, 1.01], [11.0, 6.26, 1.67], [11.14, 6.87, 9.75], [4.07, 4.83, 0.14], [9.71, 4.7, 10.5], [1.61, 9.09, 10.9], [10.53, 3.31, 5.8], [10.18, 8.57, 0.71], [4.12, 7.44, 7.3], [2.11, 3.33, 5.26], [5.37, 2.42, 10.84], [2.78, 2.7, 9.99], [0.75, 0.83, 5.27], [2.28, 5.34, 3.01], [1.33, 2.19, 7.65], [1.07, 4.51, 8.9], [3.75, 5.52, 5.34], [2.61, 7.64, 4.77], [1.08, 8.5, 2.59], [6.92, 4.94, 10.99], [2.7, 6.73, 9.42], [4.47, 1.19, 8.47], [3.71, 3.72, 7.54], [5.83, 3.6, 2.14], [4.79, 7.62, 10.26], [3.44, 0.09, 10.86], [1.26, 4.43, 0.44], [3.26, 9.64, 8.66], [1.41, 6.49, 7.02], [10.9, 2.34, 10.03], [8.09, 2.38, 10.82], [0.92, 11.03, 9.13]], "Si": [[5.1, 2.59, 7.61], [2.75, 2.33, 2.23], [7.29, 6.24, 4.07], [1.26, 6.2, 8.74], [6.17, 8.4, 11.03], [8.93, 2.85, 6.4], [3.63, 3.88, 5.81], [9.04, 10.72, 10.2], [5.56, 4.03, 0.46], [0.08, 8.44, 10.48], [5.38, 7.49, 3.26], [5.19, 2.06, 5.25], [10.34, 1.62, 2.13], [5.48, 9.17, 4.88], [7.47, 2.29, 4.69], [9.66, 1.6, 11.03], [1.48, 5.78, 1.54], [3.75, 7.98, 8.87], [8.55, 0.61, 3.35], [4.06, 11.08, 5.36], [9.5, 6.3, 9.56], [8.02, 3.93, 10.09], [2.29, 3.34, 8.47], [7.65, 9.91, 4.44], [9.09, 9.84, 1.21], [9.45, 0.86, 7.36], [5.01, 2.13, 2.76], [9.61, 8.8, 7.28], [1.53, 8.86, 4.23], [0.87, 2.39, 6.02], [6.53, 0.39, 2.13], [9.58, 5.43, 1.13], [9.39, 3.75, 2.63], [1.65, 3.83, 3.64], [2.28, 10.32, 9.92], [7.12, 5.99, 6.48], [0.19, 3.98, 10.28], [4.04, 1.53, 10.11], [7.73, 6.56, 0.07], [1.98, 0.02, 4.32], [5.58, 9.36, 1.84], [7.28, 3.92, 7.79], [1.43, 0.48, 2.1], [8.03, 10.37, 6.67], [6.7, 1.33, 11.12], [9.23, 6.47, 7.31], [4.23, 10.77, 7.7], [2.79, 3.62, 0.3], [5.74, 7.84, 6.83], [6.26, 9.79, 7.88], [0.23, 1.36, 8.66], [10.34, 0.07, 5.28], [8.91, 8.02, 3.73], [11.13, 6.43, 5.92], [2.94, 6.79, 6.25], [3.62, 6.46, 10.86], [10.69, 4.47, 4.47], [2.26, 8.64, 1.28], [10.72, 9.91, 8.93], [10.68, 7.85, 2.19], [7.19, 4.04, 3.18], [6.81, 10.39, 9.97], [10.6, 8.69, 5.22], [3.39, 6.36, 3.84], [3.54, 10.61, 1.4]]}}, "density": {"method": "It's an input.", "g_per_cm3": 2.72}, "pressure": {"method": "The static pressure at that density, in r²SCAN+rVV10 by our DFT code.", "known_error": "It was within 1.5 GPa of VASP's in 19 films. It depends on the quench, and isn't a prediction of a deposited film's stress.", "gpa": 2.8}, "thermal_conductivity": {"method": "Calculated by the harmonic theory of Allen and Feldman, in r²SCAN+rVV10 without spin, by our plane-wave PAW DFT code. That relaxed the cell's atoms again at its volume, to 0.003 eV/Å, and found its force constants by perturbation theory, at 500 eV and the k-point (¼, ¼, ¼). They were interpolated to 4×4×4 wavevectors. The long-ranged forces of the Born charges are left out in this cell, where the filled and empty levels at that k-point, which may be a defect's, lie within 0.5 eV, and the levels there are smeared by 0.05 eV. A mode's diffusivity sums its couplings to the others by the heat flux, and we gave that sum's delta function a Gaussian's standard deviation of 1.4 meV, which is four spacings of the lower half of the modes. The modes have Bose–Einstein statistics, and the structure is frozen at every temperature. Anharmonicity, the long free paths of sound waves, any electrons' heat and a film's interfaces are left out.", "known_error": "It failed its check, and can read far too low. For 17 films of silicon nitride, silicon and carbon at room temperature, it gave a median 0.7 of the measured value, and 0.4 to 1.0 for eight in ten. It told them apart no better than one constant does. Hydrogenated silicon came out at a third of the measured value, and a bulk diamond-like carbon at under a tenth. Three carbon films read 0.8 to 1.5 at room temperature, and 0.4 to 0.9 at 100 K.", "cautions": ["Some of these results are doubtful; see the notes after them."], "at_300_k_w_per_m_k": 0.894, "along_x_y_and_z_at_300_k_w_per_m_k": [0.878, 0.952, 0.854], "by_temperature_w_per_m_k": {"100 K": 0.436, "150 K": 0.633, "200 K": 0.759, "250 K": 0.84, "300 K": 0.894, "400 K": 0.959, "500 K": 0.994, "600 K": 1.01}, "notes_on_the_results": {"cautions": ["In this cell, halving or doubling the Gaussian changes the value at 100 K by 12%."]}}, "run_times": ["r²SCAN+rVV10 relaxation, perturbation theory and Allen–Feldman sums in our DFT code (97 atoms): 473 s on 16 vCPUs (AMD EPYC)."]}